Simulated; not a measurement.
{"formula": "FeAt2", "space_group": "Ibam", "property": "refractive index and optical absorption", "method": {"name": "r²SCAN+rVV10 by independent particles, moved to HSE06's gap, without excitons, local fields, phonons or spin–orbit coupling", "program": "dft", "known_error": "We have no test on magnets, and in our tests on 54 other crystals with direct gaps over 1.2 eV, it missed the refractive index measured below the gap by 3% on average."}, "notes": ["The onsets share the error of HSE06's gap. In our tests on 44 magnetic insulators of 3d metals, HSE06 missed the measured gap, mostly an edge of absorption, by 0.7 eV on average, and was usually too wide.", "The remaining notes are on the crystal's structure and ground state.", "Nearly all the compounds of At from which the hull is built are copies of like elements' compounds, so a missing competing phase is likelier than usual.", "Spin–orbit coupling, left out unless a result names it, is strong in At. In our r²SCAN tests it raised four astatides' formation energies by 0.2 eV per At atom, lowered KAtF₄'s by as much, and narrowed the astatides' gaps by up to 0.9 eV.", "Without a U, the gap in r²SCAN+rVV10 of a compound with moments on an open d shell can be several times too narrow.", "r²SCAN+rVV10 can choose the wrong magnetic order, or give one to a crystal that really has none."], "caution": "Some of these results are doubtful; see the notes after them.", "structure": {"cell": {"a": 6.31, "b": 12.537, "c": 5.779}, "sites": [["Fe", "4a", 0, 0, 0.25], ["At", "8j", 0.256, 0.1288, 0]], "relaxed_in": "r²SCAN+rVV10", "starting_structure": "a guess, made by putting other elements into another crystal's structure, with its cell estimated from like compounds, by learned potentials and a fit to DFT's volumes"}, "values": {"refractive_index_at_long_wavelengths": 2.47, "electronic_permittivity": 6.12, "refractive_index_at_589_nm": 2.69, "refractive_index_at_589_nm_by_polarisation": {"along a": 2.63, "along b": 2.61, "along c": 2.82}, "birefringence_at_long_wavelengths": 0.37, "birefringence_at_589_nm": 0.221, "abbe_number": null, "onset_of_direct_absorption_at_1_per_μm_eV": 1.88, "onset_above_band_gap_eV": 0.05, "onset_of_direct_absorption_at_10_per_μm_eV": 2.0, "direct_absorption_at_589_nm_per_μm": 24, "efficiency_of_an_ideal_solar_cell_0.5_μm_thick_by_direct_absorption_percent": 24.6}, "ground_state": {"method": "r²SCAN+rVV10", "program": "dft", "energy_above_hull_meV_per_atom": 0, "magnetic_order": "antiferromagnetic"}, "notes_on_the_results": {"notes": ["Every transition is moved up by 0.80 eV, which makes the least direct gap 1.86 eV, as in HSE06. The band gap in HSE06 is 1.83 eV, and without phonons nothing is absorbed between the two.", "The transition across r²SCAN+rVV10's least direct gap is weak: its Kane energy 2|p|²/m is 0.03 eV, as a mean over polarisations (0.00 along a, 0.00 along b and 0.08 along c). The first transition at that point whose mean Kane energy is 1 eV or more lies 2.06 eV higher.", "Some polarisation reaches 1 per μm at 1.86 eV, and at 2.50 eV all of them do, a spread of 0.65 eV. By axis, it is first reached at 2.23 eV along a, 2.21 eV along b and 1.86 eV along c.", "Up to 9 eV, the mean ε₂, smoothed by 0.1 eV, has peaks of 6.0 at 2.1 eV, 4.9 at 3.4 eV and 7.5 at 7.3 eV.", "Light of 589 nm lies above the direct gap, so the index there is the real part of a complex one, which we haven't tested and which can change fast with the wavelength. The mean index doesn't rise from 656 nm to 486, where it is 3.17 and 2.71, so it has no Abbe number.", "The mean indices, the absorption, its onsets and the efficiency are from n and k averaged over the three principal polarisations, whose permittivities are the eigenvalues of the complex tensor. The electronic permittivity is the mean of those eigenvalues in the static limit, and so needn't be the mean index squared. At 589 nm the three polarisations have indices of 2.60, 2.64 and 2.82, and coefficients 4πk/λ of 0.17, 0.13 and 72 per μm. Where the polarisations differ much, a real film or powder can be far from their mean, depending on its grains' size and orientation. Strong transitions at lower photon energies push at least one polarisation's ε₁ near or below zero there. Local fields and those transitions' lifetimes would move and weaken that resonance, so the values at this wavelength are only rough.", "Sunlight (AM1.5G) offers 18.8 mA/cm² above the band gap of 1.83 eV, of which a film 500 nm thick on a mirror, with no reflection at its front, absorbs 17.5. With only the radiative loss of a perfect absorber with that gap, a film's efficiency would be 24.6%.", "In a magnet one shift for all transitions is crude, and those within an ion's own shell, which colour many such crystals, are missing. Its magnetic order, with its orbitals, has less symmetry than the given structure, and so adds to any difference between polarisations. Domains, or warmth, would average that part out. Local fields would lower the index and the absorption most for light polarised perpendicular to its chains. If p, d or f levels of At form a band edge, spin–orbit coupling mixes them, which can brighten a weak or forbidden transition, though not one that parity forbids, and can shrink the spread between polarisations.", "The order of its spins splits polarisations that the given structure makes alike, so the spread of the onsets is unsure, and the birefringence may owe something to that order.", "The remaining notes are on the crystal's structure and ground state.", "The crystal's relaxation moved far from the starting structure.", "The ground state's band edges weren't searched for again with spin–orbit coupling, so its gap with that may be too wide."]}, "run_times": {"this_property": ["HSE06 single point with band energies (12 atoms, 24 k-points, bands at 7 k-points, spin-polarised): 1.7 min on 16 vCPUs (AMD EPYC).", "r²SCAN+rVV10 single point with independent-particle optics, 2 runs (12 atoms, 120 k-points, spin-polarised): 93 s (1 k-point for the optics, 42 empty bands) and 45 min (97 empty bands, k·p interpolation between the k-points) on 16 vCPUs (Intel Xeon).", "Together these used 13 vCPU-hours."]}}